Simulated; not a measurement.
{"property": "XPS core-level shifts at a defect", "host": "wurtzite GaN", "formula": "GaN", "space_group": "P6_3mc", "defect": "Cd on a site of Ga", "symbol": "Cd_Ga(-1)", "charge": -1, "series": ["Core-level shifts of the host's atoms around a guest on a site of Ga in wurtzite GaN"], "method": "Every value is calculated by DFT, and not measured, in the plane-wave PAW program VASP 6.6.1. The cell has 156 sites, on a lattice from r²SCAN in our DFT code, with one mean-value k-point, a cutoff of 410 eV, a finer grid for the density than usual and the PAW files Cd, Ga_d_GW and N. The start is the lowest state of this charge in an earlier search of many sites, shapes and spins, in r²SCAN and HSE06. Its relaxation is in the meta-GGA r²SCAN, as a closed shell. That state's bonds, charges and core levels are used to choose at most three atoms, within 5.5 Å of the defect. On that structure, r²SCAN, the screened hybrid HSE06 and the GGA PBEsol give each one's binding energy as the difference of two total energies (ΔSCF), without and with a whole core hole. Its electron leaves the cell, the valence electrons relax, and the atoms and the other core electrons are held. The hole has no spin, and there is no spin–orbit coupling. Such an energy holds a constant of the PAW file, so only its shift is given, from a reference in the same supercell. Our own code aligns each cell with the perfect one by its far atoms' core levels, and takes out the potential of a charged defect's images, as Kumagai and Oba's point charges (Phys. Rev. B 89, 195205) in the crystal's calculated static permittivity. Bader charges are from critic2, with the smooth valence density summed in the whole density's basins, so they can differ from all-electron ones. The warm-ups start from neutral atoms' density, which in a charged cell draws a harmless warning from VASP's mixer (BRMIX).", "definitions": "A positive shift is to a higher binding energy. It's that between two peaks of one sample, with one Fermi level, in the limit of few defects. A defect that moves the Fermi level also moves all the peaks together, which isn't counted. A charged defect's own potential is counted, with no screening by free carriers or by a nearby defect of the other sign. The initial-state part is from the Kohn–Sham core level in the ground state, and the screening part is the rest, which is negative where the electrons screen the hole better than at the reference. The final state is the one that an SCF with a closed shell reached, and there are no satellites, widths or intensities. Few atoms lie beside a dilute defect, so a shift doesn't show that its peak could be seen. A small v is a vacancy.", "lab_check": "This method missed its lab check, whose mark was a mean miss of 25%. On 36 shifts of a host's atom with one or two known bonds changed, r²SCAN's mean miss was 0.63 eV, or 56% of the measured shifts' mean size (59% in HSE06 and 52% in PBEsol). Of the 34 that were measured at 0.3 eV or more, it gave 33 the right sign and 1 almost no shift, but it gave the smaller shift of Si–H in silicon the wrong sign. All are lines of O, C, Si, Ge or As, so no metal's line was checked, and none was measured at a lone defect in a bulk crystal. They are of the same bond at a surface, at an interface or in a film, where its strain, screening and charge differ. Our shift was too large in 13 of the 14 where our defect was charged (mostly O–H), and too small in 15 of the 22 where it was neutral. On 6 shifts between two forms of a guest, mostly in heavily doped or implanted samples, r²SCAN's mean miss was 2.55 eV (89%), with every sign right. Most of that miss is from two shifts in SiO₂ between forms of opposite charge, which it made about 2.5 times too large.", "known_error": "In our tests in r²SCAN, a cell about twice as large moved 35 shifts at 16 charged defects by a mean 0.02 eV (1.5% of their mean size) and at most 0.08, and 12 shifts at 6 neutral ones by a mean 0.04 eV (6%) and at most 0.15, at a deep defect in silicon. A cutoff of 600 eV with harder PAW files for the light elements moved 20 shifts by a mean 0.01 eV (0.7%). Like atoms' core levels in the perfect cells differ by up to 0.04 eV, and mostly by under 0.01, so a shift of under 0.1 eV means little. Searching 61 defects again, with three times the random moves, found a lower state at 7 of their 183 stable charges (4%).", "notes": ["Cd's own line isn't given, as this defect is the reference for Cd's other forms in this crystal."], "lines": [{"line": "N 1s", "atom": "N2", "which": "the N whose bonds the defect changes most, or one of several such, which is on or near a site of its own, 2.2 Å from the nearest part of the defect", "neighbours_in_r²SCAN": "3 Ga at 1.89 to 1.90 Å and 1 Cd at 2.18 Å", "Bader_charge_in_r²SCAN_e": -1.59, "against": "the line of N in the perfect crystal", "shift_eV": {"r²SCAN": -1.02, "HSE06": -1.03, "PBEsol": -0.97}, "agreement_between_methods": "The three methods agree on the sign. They span 0.06 eV, or 6% of their mean size.", "parts_in_r²SCAN_eV": {"initial_state": -0.99, "screening": -0.03}, "alignment_and_images_included_in_r²SCAN_eV": -0.33, "reference_sites_in_r²SCAN": [{"neighbours": "4 Ga at 1.95 Å", "Bader_charge_e": -1.61}]}, {"line": "Ga 2p", "atom": "Ga15", "which": "of the Ga at and around the defect, the one with the largest initial-state shift, which is on or near a site of its own, 3.2 Å from the nearest part of the defect", "neighbours_in_r²SCAN": "4 N at 1.89 to 1.96 Å", "Bader_charge_in_r²SCAN_e": 1.61, "against": "the line of Ga in the perfect crystal", "shift_eV": {"r²SCAN": -0.51, "HSE06": -0.52, "PBEsol": -0.5}, "agreement_between_methods": "The three methods agree on the sign. They span 0.02 eV, or 4% of their mean size.", "parts_in_r²SCAN_eV": {"initial_state": -0.5, "screening": -0.01}, "alignment_and_images_included_in_r²SCAN_eV": -0.32, "reference_sites_in_r²SCAN": [{"neighbours": "4 N at 1.95 Å", "Bader_charge_e": 1.61}]}], "structure_in_r²SCAN": {"shape": "One Cd lies on a 4-fold site of Ga, with 4 N at 2.18 Å.", "largest_force_eV_per_Å": 0.02, "triplet_above_the_closed_shell_at_this_structure_and_k_point_eV": 3.01, "nearest_and_most_shifted_atoms": {"columns": "atom, x, y and z (Å from the defect's middle), Bader charge (e), and initial-state shift (eV; Ga 2p and N 1s) from its own site in the perfect crystal, or for one of the defect's own atoms from its reference", "rows": ["Cd1 0.000 0.000 0.000 +0.98 –", "N2 -1.784 -1.026 -0.725 -1.59 -0.99", "N3 0.003 2.061 -0.722 -1.59 -0.99", "N4 -0.002 0.000 2.184 -1.59 -0.93", "N5 1.787 -1.028 -0.723 -1.59 -0.99", "Ga6 1.599 -0.922 2.616 +1.61 -0.47", "Ga7 0.000 1.847 2.618 +1.62 -0.47", "Ga8 -1.601 -0.923 2.618 +1.62 -0.47", "Ga9 0.001 1.866 -2.610 +1.61 -0.49", "Ga10 -1.618 -2.771 -0.015 +1.61 -0.50", "Ga11 1.617 -0.930 -2.612 +1.61 -0.49", "Ga12 -1.593 2.786 -0.013 +1.61 -0.49", "Ga13 -1.615 -0.929 -2.614 +1.61 -0.49", "Ga14 1.618 -2.774 -0.013 +1.62 -0.50", "Ga15 1.599 2.787 -0.010 +1.61 -0.50", "Ga16 -3.213 -0.012 -0.014 +1.61 -0.49"]}, "primitive_cell_Å": ["3.1839 0.0000 0.0000", "-1.5920 2.7574 0.0000", "0.0000 0.0000 5.1846"], "supercell_matrix": [[3, -1, 1], [-2, -3, 2], [1, -2, -2]], "nearest_image_Å": 12.6}, "run_times": ["r²SCAN relaxation in VASP, with core levels and a triplet's single point (156 atoms): 1,542 s on 16 vCPUs (AMD EPYC).", "r²SCAN relaxation of the perfect cell in VASP, with core levels (156 atoms): 701 s on 16 vCPUs (AMD EPYC).", "r²SCAN single point in VASP, and its Bader charges in critic2, 2 runs (156 atoms): 596 to 605 s each on 16 vCPUs (AMD EPYC).", "r²SCAN single points without a core hole and with each, in VASP, from a semilocal warm-up, 3 runs (156 atoms): 970 to 1,797 s each on 16 vCPUs (AMD EPYC).", "HSE06 single point without a core hole, in VASP, from a semilocal warm-up, 2 runs (156 atoms): 2,176 to 3,015 s each on 16 vCPUs (AMD EPYC).", "HSE06 single point with a core hole, in VASP, from a semilocal warm-up, 4 runs (156 atoms): 1,786 to 3,500 s each on 16 vCPUs (AMD EPYC, Intel Xeon).", "PBEsol single points without a core hole and with each, in VASP, from a semilocal warm-up, 3 runs (156 atoms): 486 to 1,171 s each on 16 vCPUs (AMD EPYC).", "PBEsol single point without a core hole, in VASP, from a semilocal warm-up (156 atoms): 181 s on 16 vCPUs (Intel Xeon)."]}